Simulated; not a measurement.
{"formula": "La4Pt3Ga16", "space_group": "P4/mmm", "property": "optical response and colour of a metal", "method": {"name": "r²SCAN", "program": "dft", "known_error": "In our tests on 21 metals, its reflectance near 633 nm missed the measured one by 4 percentage points in the median, but by 19 to 28 in copper, TiN and AuAl₂, and in an earlier test by 38 in VN."}, "notes": ["The spectrum is that of independent particles, without local fields or spin–orbit coupling. The free electrons' damping isn't calculated, but taken as 0.1 eV. The transitions between bands are smeared by 0.1 eV, and their lifetimes, which would smooth peaks and dips, are left out.", "A reflectance is a flat surface's at normal incidence, and the colour is that of its mirror reflection in daylight. They and ε are means over polarisations. The film is free-standing and has that mean ε, and the sunlight is AM1.5G. The sphere is far smaller than the wavelength, and a value for a range is a mean over photon energy.", "r²SCAN misplaces the f levels of La, so the transitions from or to them are unreliable.", "The lowest plasmon is taken as the first energy at which ε₁ rises through zero with an ε₂ under 2, or under 5 if that zero is sharp. The strongest peak of energy loss can lie far higher. Over 8 eV ε₁ often grazes zero, so the plasmon can be many eV wide, and another zero could have counted. Its energy hasn't been tested against measurement."], "structure": {"cell": {"a": 6.313, "c": 11.357}, "sites": [["La", "4i", 0, 0.5, 0.1935], ["Pt", "1a", 0, 0, 0], ["Pt", "2e", 0, 0.5, 0.5], ["Ga", "2g", 0, 0, 0.2339], ["Ga", "2h", 0.5, 0.5, 0.1999], ["Ga", "4j", 0.2927, 0.2927, 0], ["Ga", "8r", 0.2517, 0.2517, 0.3817]], "relaxed_in": "r²SCAN", "starting_structure": "a guess, made by putting other elements into a known structure and scaling its cell"}, "values": {"unscreened_plasma_energy_of_free_electrons_eV": 3.12, "least_unscreened_plasma_energy_over_polarisations_eV": 1.97, "polarisation_of_plasmon_and_onset": "across c", "lowest_plasmon_eV": 13.83, "interband_onset_eV": null, "reflectance_percent": {"450 nm": 60, "550 nm": 61, "633 nm": 62, "650 nm": 62}, "permittivity_at_633_nm": {"ε1": -2.1, "ε2": 30}, "interband_ε2": {"0.5 eV": 50, "0.75 eV": 35, "1 eV": 37, "1.25 eV": 36, "1.5 eV": 38, "2 eV": 29, "3 eV": 16, "5 eV": 9.3}, "plasmonic_quality_−ε1/ε2_at_633_nm": 0.07, "colour_CIELAB": {"L*": 82, "a*": 0, "b*": 1, "C*": 2}, "sunlight_absorbed_by_an_opaque_piece_percent": 39, "daylight_through_a_10_nm_film_percent": 16, "width_of_hyperbolic_range_eV": 0.0, "absorption_of_a_small_sphere_in_water_um2_per_um3": {"400 to 700 nm": 12, "700 to 1350 nm": 3.6}, "mean_interband_ε2_from_800_to_2500_nm": 38}, "ground_state": {"method": "r²SCAN", "program": "dft", "energy_above_hull_meV_per_atom": 67, "magnetic_order": "none"}, "notes_on_the_results": {"notes": ["The free electrons' plasma energy is 3.12 eV (3.6 across c and 2.0 along c). The plasmon is given for light polarised across c, where the crystal conducts best. That polarisation's ε₁ first rises through zero at 0.80 eV, but with an ε₂ of 36 that is too damped to count as a plasmon. The lowest zero that is sharp, or has little loss, is the plasmon at 13.83 eV.", "For light polarised across c, the ε₂ of the transitions between bands is already over 1 at 0.3 eV, the lowest energy that is looked at, so no onset is given. A clear window, in which it stays under 1 just above the plasmon, is looked for only where the plasmon lies under 5 eV.", "At 633 nm, by axis, ε is −6.8 + 30i across c and 7.2 + 30i along c. Depending on the polarisation, it reflects 64% across c and 57% along c, a contrast of 7 points.", "The absorption of a small sphere of it in water has no strong, clear peak between 0.5 and 5 eV, but rises to 56 μm² per μm³ by 5 eV. The sphere's plasmon needs ε₁ near −3.5 and a small ε₂.", "From 1.63 eV to 2.32 eV, ε₁ is negative for one polarisation and positive for another, and that is the widest of several such stretches. But to count as hyperbolic it has to be larger in size than ε₂ in both, and no such range is 0.05 eV wide. Within that stretch it comes nearest at 1.98 eV, where ε is −7.1 + 29i across c and 7.3 + 30i along c."]}, "run_times": {"this_property": ["r²SCAN single point with independent-particle optics (23 atoms, 128 k-points, 348 bands, k·p interpolation between the k-points): 8.6 min on 4 vCPUs (Intel Xeon)."]}}